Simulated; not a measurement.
{"formula": "CuCoPtS4", "space_group": "Imma", "property": "band gap", "method": {"name": "HSE06, without phonons or spin–orbit coupling, but for the values that name the coupling", "program": "dft", "known_error": "In our tests on eight compounds of Cr, Fe, Co or Ni without moments, HSE06's gap was always wider than the measured one, by 0.5 to 2.3 eV, about as much as it lay above plain r²SCAN's."}, "notes": ["If this gap lies between the filled and the empty d levels of Co, HSE06 may overstate it, since in pyrite it sets such levels over 1 eV farther apart than GW does (Zhang and Jiang, 2021, Front. Chem. 9, 747972).", "HSE06's band edges were sought on its k-mesh, at points where the ground state's bands lie at or near their edges, and where its own levels pointed to a narrower gap. So a place that symmetry doesn't fix is usually taken from those bands, and is only rough.", "The change that spin–orbit coupling makes to the gap is from HSE06 made self-consistent with it.", "Coordinates of k are in the reciprocal axes of the conventional cell."], "structure": {"cell": {"a": 6.775, "b": 6.952, "c": 9.717}, "sites": [["Cu", "4e", 0, 0.25, 0.6305], ["Co", "4c", 0.25, 0.25, 0.25], ["Pt", "4a", 0, 0, 0], ["S", "8h", 0, 0.0297, 0.2445], ["S", "8i", 0.2369, 0.25, 0.0171]], "relaxed_in": "r²SCAN", "starting_structure": "a calculated one from the Alexandria database"}, "values": {"band_gap_eV": 1.12, "gap_type": "indirect", "valence_top_at": "Γ", "conduction_bottom_at": "near k = (0.52, 0.44, 0)", "least_direct_gap_eV": 1.83, "least_direct_gap_at": "near k = (0.41, 0.38, 0.03)", "band_gap_with_spin_orbit_eV": 1.17, "least_direct_gap_with_spin_orbit_eV": 1.83}, "ground_state": {"method": "r²SCAN", "program": "dft", "energy_above_hull_meV_per_atom": 0, "band_gap_eV": 0.63, "band_gap_with_spin_orbit_eV": 0.67, "magnetic_order": "none"}, "run_times": {"this_property": ["HSE06 single point with band energies, 2 runs (14 atoms): 17 s (16 k-points, bands at 2 k-points) and 38 s (4×4×4 k-mesh, bands at 3 k-points) on 16 vCPUs (AMD EPYC).", "HSE06 single point (14 atoms, 4×4×4 k-mesh): 60 s on 16 vCPUs (AMD EPYC).", "HSE06+SOC single point with band energies (14 atoms, 16 k-points, bands at 2 k-points): 2.0 min on 16 vCPUs (AMD EPYC).", "Together these used 63 vCPU-minutes."]}}